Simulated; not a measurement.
{"material": "amorphous SiO₂/largely crystalline HfO₂ with an oxide layer of 50% Ge and 50% Li, at 3.6×10¹⁴ cations/cm²", "family": "thinner and thicker dipole layers between amorphous silica and largely crystalline hafnia", "design": {"dopant": "Li", "codopant": "Ge", "share": 50, "cations": 4}, "added_cations_1e14_per_cm2": {"Ge": 1.81, "Li": 1.81}, "method": "Learned potentials made this structure. NEP89 quenched the two films, and PET-MAD relaxed them, and then, with every mass set to 25 u, melted the middle of the stack at 5000 K, held it at 3200 K for 4.5 ps, cooled it to 1400 K in 9 ps and then to 100 K, and relaxed it. r²SCAN at 500 eV (PAW, Γ point, dipole correction) then relaxed it for up to 12 steps, towards 0.12 eV/Å. Atoms tagged 0 stayed where the potentials put them, and those tagged 2 moved as one body. The undoped stacks' and crystalline oxides' values were calculated beforehand in the DFT code, with the same PAW files. A threshold shift is the vacuum step of a blank, which is the same stack with a layer of HfO₂, less this stack's. The blank's layer has as many cations as this one. What HSE06 adds to the blank is taken from a blank with eight. No cell was tested for whether bonds still join the silica to the hafnia.", "check_against_measurements": "At this dose the method failed its check. With La, Al and Y, mean shifts from the blank were 0.165 V off, where predicting no shift gives 0.166, though the three came out in the measured order. From the stack with no layer, which wasn't the check's zero, they were 0.05 V off. The measured values were interpolated or scaled from other doses, and the other elements and quantities are unchecked at this one. No measured shift was compared for Ge. No measured shift was compared for Li.", "limits": "There is no silicon channel, gate metal or fixed charge, and the layer was put at the interface by hand. The potentials have no explicit long-range electrostatics. PET-MAD's energies favour large dipoles more than r²SCAN's do, so it probably exaggerates differences between layers. The slab's free faces can set its gap. The melt's height is fixed by an assumed volume for each oxide, which the added thickness mostly repeats.", "note": "This is one small glass. Its step scatters from glass to glass by 0.6 to 1.2 V, depending on the layer, so only the mean of many is a prediction. A state's shares are as the DFT code divides it among the atoms, and another division would give other shares.", "zero_of_the_shifts": "The blank only adds HfO₂ to HfO₂, which should shift nothing, yet its vacuum step lies 0.21 ± 0.05 V from that of the stack with no layer, for an unknown cause. So the zero of these shifts is unsure by about that much, and those from the blank were mostly more negative than the measured ones.", "threshold_shift_of_all_cells_V": {"mean": -0.476, "standard_error": 0.076, "cells": 126, "mean_from_the_stack_with_no_layer": -0.257}, "r2SCAN": {"vacuum_step_hafnia_less_silica_eV": -0.845, "slab_gap_eV": 4.085, "highest_filled_state_shares": {"Si": 0.01, "O": 0.95, "Hf": 0.04, "Ge": 0.0, "Li": 0.0}, "lowest_empty_state_shares": {"Si": 0.0, "O": 0.5, "Hf": 0.43, "Ge": 0.06, "Li": 0.0}, "threshold_shift_V": -0.867, "largest_force_left_eV_per_angstrom": 0.076, "dopants": {"Ge": {"effective_coordination_number": 3.93, "oxygen_bond_angstrom": 1.742, "share_of_its_oxygens_on_Si": 0.0, "share_of_its_oxygens_on_Hf": 0.86}, "Li": {"effective_coordination_number": 3.38, "oxygen_bond_angstrom": 1.95, "share_of_its_oxygens_on_Si": 0.57, "share_of_its_oxygens_on_Hf": 0.86}}, "Si_O_Si_bridges": 41, "oxygens_on_one_Si": 14, "O_O_bonds": 0}, "structure_from_the_learned_potentials": {"cell_angstrom": [10.5, 10.5, 28.0], "elements": "Si O Si O O O O Si Si Si O Si Si O O O O O Si O O O Si Si O O Si O O Si Si O Si O O O O O Si O O Si O O O O O Si Si O O O O Si Si O O O O O O Si Si O O O O Si O Si O O O Hf Hf O Hf Hf O Hf Hf O O O O O O O O O Hf Hf Hf O O O O O O O Hf Hf Hf Hf O O O O Hf O O O Hf O O Hf O O O O O Hf O O O O O Hf O O O O Hf O Hf Hf Hf Hf O O O O O Hf Ge Ge O O O O O Li Li", "tags": "111110010000110110011101010101100001001110000101001011000001110010111011222111211211211111222111121211121212111112122212112122121112111112111221111111111", "positions_angstrom": [[6.436, 7.023, 9.851], [0.53, 9.363, 12.165], [2.372, 6.292, 12.006], [3.568, 0.456, 11.929], [7.324, 0.514, 10.064], [4.228, 0.771, 6.208], [3.615, 0.023, 8.563], [10.209, 6.359, 10.328], [8.544, 1.323, 6.324], [1.654, 8.799, 6.828], [7.317, 7.693, 6.305], [6.32, 3.353, 6.36], [9.414, 6.931, 15.999], [7.468, 3.447, 9.92], [10.498, 6.438, 8.749], [7.435, 4.724, 13.969], [8.466, 7.857, 16.959], [3.289, 8.769, 6.659], [4.272, 9.977, 7.178], [6.572, 8.603, 10.255], [1.988, 5.382, 13.264], [1.116, 0.375, 16.741], [1.027, 1.058, 6.039], [5.977, 3.064, 9.419], [3.034, 5.487, 8.225], [5.073, 4.38, 9.447], [7.544, 6.204, 6.948], [9.374, 7.68, 10.759], [8.376, 9.32, 8.188], [4.935, 1.318, 11.866], [8.765, 3.516, 10.862], [3.107, 3.1, 7.334], [0.102, 6.146, 7.169], [7.594, 2.522, 5.775], [7.888, 10.376, 5.908], [8.265, 2.997, 12.324], [9.104, 5.886, 6.641], [1.35, 9.315, 8.37], [1.057, 2.561, 10.421], [9.776, 10.247, 10.055], [9.416, 5.028, 10.834], [2.081, 4.222, 7.869], [1.308, 1.248, 7.645], [0.946, 4.78, 6.862], [2.177, 1.953, 5.261], [2.996, 7.704, 12.655], [8.712, 1.345, 7.968], [7.002, 9.853, 11.162], [7.343, 9.203, 6.908], [6.665, 4.953, 6.367], [5.202, 2.027, 10.428], [1.139, 9.95, 5.781], [6.006, 0.084, 12.174], [4.028, 5.588, 9.512], [8.544, 0.18, 9.092], [5.803, 9.532, 7.3], [6.145, 2.661, 7.838], [0.892, 7.412, 6.52], [7.179, 6.339, 8.527], [0.444, 7.455, 16.164], [1.493, 3.654, 9.287], [8.433, 3.4, 13.909], [2.012, 0.276, 8.756], [4.918, 3.121, 5.523], [3.388, 5.55, 10.996], [10.025, 1.533, 5.679], [1.676, 1.061, 10.119], [9.71, 9.183, 11.278], [6.804, 6.318, 11.278], [3.613, 2.255, 6.034], [4.869, 6.96, 9.425], [8.312, 9.518, 12.081], [2.002, 9.613, 20.89], [9.008, 7.942, 22.02], [0.269, 5.505, 20.412], [0.449, 8.777, 18.524], [8.92, 2.636, 19.877], [7.612, 1.417, 16.892], [9.018, 4.515, 20.917], [3.207, 4.393, 16.68], [5.388, 7.144, 18.139], [7.259, 6.696, 22.148], [6.112, 9.086, 17.731], [7.403, 1.147, 19.673], [5.507, 1.549, 21.594], [1.508, 2.957, 11.906], [3.44, 8.672, 17.92], [1.3, 4.268, 15.762], [5.458, 7.235, 16.096], [5.847, 1.595, 17.821], [3.75, 0.214, 21.427], [7.251, 0.213, 21.439], [5.506, 7.95, 22.014], [8.912, 0.01, 17.503], [3.859, 3.518, 19.475], [9.993, 3.382, 14.198], [2.015, 3.144, 17.779], [3.761, 9.136, 22.73], [5.176, 4.082, 16.415], [9.009, 1.545, 21.61], [0.033, 4.096, 17.275], [2.316, 9.787, 12.841], [4.574, 10.395, 17.943], [3.769, 5.508, 20.41], [3.684, 5.923, 18.369], [2.008, 1.549, 21.592], [5.949, 8.164, 13.898], [1.998, 7.043, 20.213], [5.438, 3.781, 14.512], [3.766, 0.929, 19.502], [6.938, 6.071, 18.483], [2.939, 6.383, 16.02], [2.067, 2.701, 19.799], [5.519, 4.522, 20.907], [9.303, 5.361, 16.332], [0.248, 0.211, 21.437], [5.5, 7.042, 20.208], [3.759, 6.694, 22.151], [9.079, 2.684, 17.614], [0.254, 9.131, 22.739], [1.851, 0.936, 14.09], [6.931, 6.555, 13.239], [7.248, 9.134, 22.739], [2.871, 9.147, 14.757], [2.018, 4.519, 20.909], [0.259, 6.691, 22.157], [7.262, 3.628, 19.399], [7.274, 5.506, 20.41], [0.212, 3.553, 19.456], [5.083, 5.689, 13.769], [3.419, 3.517, 14.719], [5.508, 9.614, 20.878], [4.021, 7.267, 14.63], [0.661, 5.759, 18.365], [1.538, 3.534, 13.845], [7.005, 8.578, 15.79], [5.62, 2.591, 19.818], [2.005, 7.945, 22.019], [1.084, 6.595, 11.108], [8.43, 7.287, 14.604], [0.283, 0.974, 19.45], [9.012, 7.038, 20.212], [9.002, 9.609, 20.893], [1.774, 7.405, 17.79], [0.048, 10.387, 18.034], [2.39, 0.207, 15.591], [3.87, 0.694, 16.296], [5.264, 2.276, 13.123], [9.924, 2.511, 10.348], [7.493, 2.495, 14.945], [7.034, 0.011, 15.513], [6.693, 0.888, 13.903], [9.009, 8.146, 18.738]]}, "structure_after_r2SCAN": {"cell_angstrom": [10.5, 10.5, 28.0], "elements": "Si O Si O O O O Si Si Si O Si Si O O O O O Si O O O Si Si O O Si O O Si Si O Si O O O O O Si O O Si O O O O O Si Si O O O O Si Si O O O O O O Si Si O O O O Si O Si O O O Hf Hf O Hf Hf O Hf Hf O O O O O O O O O Hf Hf Hf O O O O O O O Hf Hf Hf Hf O O O O Hf O O O Hf O O Hf O O O O O Hf O O O O O Hf O O O O Hf O Hf Hf Hf Hf O O O O O Hf Ge Ge O O O O O Li Li", "tags": "111110010000110110011101010101100001001110000101001011000001110010111011222111211211211111222111121211121212111112122212112122121112111112111221111111111", "positions_angstrom": [[6.408, 7.039, 9.81], [0.491, 9.277, 12.112], [2.37, 6.268, 11.915], [3.554, 0.44, 11.787], [7.308, 0.507, 10.041], [4.228, 0.771, 6.208], [3.615, 0.023, 8.563], [10.152, 6.329, 10.316], [8.544, 1.323, 6.324], [1.654, 8.799, 6.828], [7.317, 7.693, 6.305], [6.32, 3.353, 6.36], [9.251, 6.94, 15.782], [7.434, 3.398, 9.99], [10.498, 6.438, 8.749], [7.393, 4.702, 13.902], [8.28, 7.847, 16.731], [3.289, 8.769, 6.659], [4.272, 9.977, 7.178], [6.54, 8.605, 10.251], [2.145, 5.413, 13.253], [0.78, 0.296, 16.365], [1.027, 1.058, 6.039], [5.97, 3.072, 9.41], [3.034, 5.487, 8.225], [5.121, 4.421, 9.394], [7.544, 6.204, 6.948], [9.318, 7.653, 10.724], [8.376, 9.32, 8.188], [4.892, 1.33, 11.792], [8.76, 3.482, 10.882], [3.107, 3.1, 7.334], [0.102, 6.146, 7.169], [7.594, 2.522, 5.775], [7.888, 10.376, 5.908], [8.403, 2.961, 12.381], [9.104, 5.886, 6.641], [1.35, 9.315, 8.37], [1.016, 2.57, 10.399], [9.769, 10.231, 10.044], [9.361, 5.006, 10.82], [2.081, 4.222, 7.869], [1.308, 1.248, 7.645], [0.946, 4.78, 6.862], [2.177, 1.953, 5.261], [2.99, 7.713, 12.446], [8.712, 1.345, 7.968], [6.972, 9.86, 11.152], [7.343, 9.203, 6.908], [6.665, 4.953, 6.367], [5.144, 2.033, 10.352], [1.139, 9.95, 5.781], [5.985, 0.131, 12.139], [4.052, 5.599, 9.468], [8.544, 0.18, 9.092], [5.803, 9.532, 7.3], [6.145, 2.661, 7.838], [0.892, 7.412, 6.52], [7.179, 6.339, 8.527], [0.277, 7.458, 15.923], [1.481, 3.646, 9.267], [8.384, 3.38, 13.974], [2.012, 0.276, 8.756], [4.918, 3.121, 5.523], [3.381, 5.513, 10.924], [10.025, 1.533, 5.679], [1.648, 1.066, 10.116], [9.66, 9.151, 11.251], [6.755, 6.25, 11.178], [3.613, 2.255, 6.034], [4.845, 6.996, 9.367], [8.283, 9.523, 12.059], [1.778, 9.608, 20.601], [8.784, 7.937, 21.731], [0.045, 5.5, 20.123], [0.291, 8.746, 18.305], [8.709, 2.652, 19.607], [7.409, 1.309, 16.866], [8.794, 4.511, 20.628], [3.086, 4.354, 16.67], [5.207, 7.153, 17.863], [7.035, 6.692, 21.859], [5.939, 9.099, 17.512], [7.191, 1.119, 19.34], [5.282, 1.545, 21.305], [1.406, 3.041, 11.879], [3.243, 8.68, 17.717], [1.264, 4.447, 15.62], [5.312, 7.274, 15.846], [5.556, 1.616, 17.601], [3.525, 0.209, 21.138], [7.026, 0.209, 21.15], [5.282, 7.945, 21.724], [8.71, -0.106, 17.415], [3.619, 3.574, 19.015], [9.914, 3.287, 14.459], [1.736, 2.964, 17.469], [3.537, 9.131, 22.441], [5.06, 4.219, 16.347], [8.785, 1.541, 21.321], [-0.162, 4.028, 16.942], [2.285, 9.77, 12.671], [4.359, 10.362, 17.745], [3.545, 5.504, 20.121], [3.475, 5.974, 18.143], [1.784, 1.545, 21.303], [5.854, 8.139, 13.658], [1.773, 7.038, 19.924], [5.385, 3.773, 14.488], [3.512, 0.969, 19.246], [6.733, 6.056, 18.21], [2.814, 6.393, 15.875], [1.83, 2.67, 19.496], [5.295, 4.517, 20.618], [9.124, 5.371, 16.123], [0.024, 0.207, 21.148], [5.275, 7.037, 19.919], [3.534, 6.69, 21.862], [8.864, 2.617, 17.411], [0.03, 9.127, 22.45], [1.78, 0.915, 13.877], [6.827, 6.501, 13.122], [7.024, 9.13, 22.45], [2.736, 9.092, 14.579], [1.794, 4.515, 20.62], [0.035, 6.686, 21.868], [7.028, 3.606, 19.138], [7.05, 5.501, 20.121], [-0.007, 3.54, 19.18], [5.014, 5.61, 13.656], [3.343, 3.398, 14.714], [5.284, 9.61, 20.589], [3.85, 7.167, 14.435], [0.52, 5.684, 18.08], [1.542, 3.555, 13.837], [6.858, 8.594, 15.537], [5.365, 2.608, 19.522], [1.781, 7.94, 21.73], [1.016, 6.498, 11.12], [8.328, 7.295, 14.377], [0.144, 0.959, 19.172], [8.788, 7.034, 19.923], [8.778, 9.604, 20.604], [1.594, 7.362, 17.54], [-0.114, 10.338, 17.788], [2.187, 0.138, 15.389], [3.634, 0.659, 16.125], [5.184, 2.316, 13.029], [9.891, 2.494, 10.285], [7.32, 2.51, 14.914], [6.879, 0.029, 15.36], [6.604, 0.989, 13.815], [8.749, 8.275, 18.506]]}, "run_times": ["melt and quench of 2 cells with the learned potential PET-MAD, 64 runs (153 atoms): 1,897 to 5,195 s each on 4 vCPUs (AMD EPYC, Intel Xeon).", "r²SCAN relaxation, 127 runs (153 atoms): 91 to 842 s each on 16 vCPUs (AMD EPYC, Intel Xeon).", "HSE06 single point, 4 runs (153 atoms): 380 to 517 s each on 16 vCPUs (AMD EPYC)."]}